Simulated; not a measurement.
{"series": "Core levels after adsorption of ammonia and the primary amines, RNH2, on bare Mo(110)", "what_changes": "the group R", "about": "These values are gathered from the members' own records, and the series may have further members that aren't given here. A pair of members is compared in the methods that have both. The methods disagree on it if two put it in opposite orders, each by more than any stated margin, and it's otherwise too close to tell if one is within that margin. Signs are counted likewise. A percentage is null where the mean size is within the margin. Agreement between methods doesn't show that they're right.", "quantities": [{"quantity": "N 1s binding energy from the Fermi level, in eV", "methods_and_checks": ["Plane-wave PAW DFT in VASP 6.6.1, as the difference of total energies with and without a core hole, corrected on a surface for the hole's periodic images. Each functional takes the same structure, which r²SCAN+rVV10 in our DFT code relaxed, mostly from a learned potential's proposal. Each element's binding energies are tied to one measured line, so the functionals' agreement on their size shows little, and it's their changes between members that test them. The runs have a frozen core, and on our test molecules r²SCAN's 2p shifts of Al, Si, P and S were on average 6 to 7% larger than all-electron PySCF's, by up to 0.6 eV, and some metals' were off by as large a share or more. A small shift whose initial- and final-state parts nearly cancel can be off by a larger one. A member with unlike atoms of an element gives the sort that its note names. Unless the quantity names an element, that atom can be of another element from one member to the next, as the one that binds comes first. Outside metals each face has its own zero, its vacuum level, so a change of binding energy between faces includes that of their potentials, and spectra wouldn't show it as it stands. Members can differ in their site and coverage, and their own records have the known errors."], "members": [{"member": "NH3", "note": "1s of N in NH3, bonded to 3 H, and to Mo of the surface", "r²SCAN": 400.13, "RPBE": 400.08, "PBEsol": 400.06}, {"member": "MeNH2", "note": "1s of N in MeNH2, bonded to 2 H and C, and to Mo of the surface; its sort is unchecked against measurements", "r²SCAN": 400.02, "RPBE": 400.01, "PBEsol": 400.0}, {"member": "BuNH2", "note": "1s of N in BuNH2, bonded to 2 H and C, and to Mo of the surface; its sort is unchecked against measurements", "r²SCAN": 399.99, "RPBE": 399.97, "PBEsol": 399.97}, {"member": "tBuNH2", "note": "1s of N in tBuNH2, bonded to 2 H and C, and to Mo of the surface; its sort is unchecked against measurements", "r²SCAN": 399.73, "RPBE": 399.73, "PBEsol": 399.71}, {"member": "aniline", "note": "1s of N in aniline, bonded to 2 H and C, and to Mo of the surface; its sort is unchecked against measurements", "r²SCAN": 400.53, "RPBE": 400.48, "PBEsol": 400.52}], "agreement": {"margin": 0.1, "all methods": {"on_each_member's_sign": {"agree": 5, "disagree": 0}, "on_each_pair's_order": {"agree": 7, "disagree": 0, "too_close_to_tell": 3}}, "RPBE against r²SCAN": {"on_each_member's_sign": {"agree": 5, "disagree": 0}, "on_each_pair's_order": {"agree": 8, "disagree": 0, "too_close_to_tell": 2}, "mean_difference": -0.026, "mean_absolute_difference_as_percent_of_the_mean_size": 0.0, "mean_absolute_difference_in_changes_between_members_as_percent_of_their_mean_size": 8.0}, "PBEsol against r²SCAN": {"on_each_member's_sign": {"agree": 5, "disagree": 0}, "on_each_pair's_order": {"agree": 7, "disagree": 0, "too_close_to_tell": 3}, "mean_difference": -0.028, "mean_absolute_difference_as_percent_of_the_mean_size": 0.0, "mean_absolute_difference_in_changes_between_members_as_percent_of_their_mean_size": 6.9}}}, {"quantity": "shift of the named atom's line from the free molecule's, in eV", "methods_and_checks": ["Plane-wave PAW DFT in VASP 6.6.1, as the difference of total energies with and without a core hole, corrected on a surface for the hole's periodic images. Each functional takes the same structure, which r²SCAN+rVV10 in our DFT code relaxed, mostly from a learned potential's proposal. Each element's binding energies are tied to one measured line, so the functionals' agreement on their size shows little, and it's their changes between members that test them. The runs have a frozen core, and on our test molecules r²SCAN's 2p shifts of Al, Si, P and S were on average 6 to 7% larger than all-electron PySCF's, by up to 0.6 eV, and some metals' were off by as large a share or more. A small shift whose initial- and final-state parts nearly cancel can be off by a larger one. A member with unlike atoms of an element gives the sort that its note names. Unless the quantity names an element, that atom can be of another element from one member to the next, as the one that binds comes first. Outside metals each face has its own zero, its vacuum level, so a change of binding energy between faces includes that of their potentials, and spectra wouldn't show it as it stands. Members can differ in their site and coverage, and their own records have the known errors."], "members": [{"member": "NH3", "note": "1s of N in NH3, bonded to 3 H, and to Mo of the surface; counted from free NH3's N bonded to 3 H", "r²SCAN": -0.76, "RPBE": -0.99, "PBEsol": -0.72}, {"member": "MeNH2", "note": "1s of N in MeNH2, bonded to 2 H and C, and to Mo of the surface; counted from free MeNH2's N bonded to 2 H and C; its sort is unchecked against measurements", "r²SCAN": -0.44, "RPBE": -0.62, "PBEsol": -0.41}, {"member": "BuNH2", "note": "1s of N in BuNH2, bonded to 2 H and C, and to Mo of the surface; counted from free BuNH2's N bonded to 2 H and C; its sort is unchecked against measurements", "r²SCAN": -0.13, "RPBE": -0.3, "PBEsol": -0.09}, {"member": "tBuNH2", "note": "1s of N in tBuNH2, bonded to 2 H and C, and to Mo of the surface; counted from free tBuNH2's N bonded to 2 H and C; its sort is unchecked against measurements", "r²SCAN": -0.16, "RPBE": -0.31, "PBEsol": -0.13}, {"member": "aniline", "note": "1s of N in aniline, bonded to 2 H and C, and to Mo of the surface; counted from free aniline's N bonded to 2 H and C; its sort is unchecked against measurements", "r²SCAN": -0.12, "RPBE": -0.27, "PBEsol": -0.05}], "agreement": {"margin": 0.1, "all methods": {"on_each_member's_sign": {"agree": 3, "disagree": 0, "too_close_to_tell": 2}, "on_each_pair's_order": {"agree": 7, "disagree": 0, "too_close_to_tell": 3}}, "RPBE against r²SCAN": {"on_each_member's_sign": {"agree": 5, "disagree": 0}, "on_each_pair's_order": {"agree": 7, "disagree": 0, "too_close_to_tell": 3}, "mean_difference": -0.176, "mean_absolute_difference_as_percent_of_the_mean_size": 54.7, "mean_absolute_difference_in_changes_between_members_as_percent_of_their_mean_size": 11.9}, "PBEsol against r²SCAN": {"on_each_member's_sign": {"agree": 3, "disagree": 0, "too_close_to_tell": 2}, "on_each_pair's_order": {"agree": 7, "disagree": 0, "too_close_to_tell": 3}, "mean_difference": 0.042, "mean_absolute_difference_as_percent_of_the_mean_size": 13.0, "mean_absolute_difference_in_changes_between_members_as_percent_of_their_mean_size": 5.7}}}, {"quantity": "shift from the substrate's own line, of a surface atom that the species has changed, in eV", "methods_and_checks": ["Plane-wave PAW DFT in VASP 6.6.1, as the difference of total energies with and without a core hole, corrected on a surface for the hole's periodic images. Each functional takes the same structure, which r²SCAN+rVV10 in our DFT code relaxed, mostly from a learned potential's proposal. Each element's binding energies are tied to one measured line, so the functionals' agreement on their size shows little, and it's their changes between members that test them. The runs have a frozen core, and on our test molecules r²SCAN's 2p shifts of Al, Si, P and S were on average 6 to 7% larger than all-electron PySCF's, by up to 0.6 eV, and some metals' were off by as large a share or more. A small shift whose initial- and final-state parts nearly cancel can be off by a larger one. A member with unlike atoms of an element gives the sort that its note names. Unless the quantity names an element, that atom can be of another element from one member to the next, as the one that binds comes first. Outside metals each face has its own zero, its vacuum level, so a change of binding energy between faces includes that of their potentials, and spectra wouldn't show it as it stands. Members can differ in their site and coverage, and their own records have the known errors."], "members": [{"member": "NH3", "note": "3d5/2 of surface Mo bonded to 10 Mo, and to N of the species", "r²SCAN": -0.04, "RPBE": -0.08, "PBEsol": -0.07}, {"member": "MeNH2", "note": "3d5/2 of surface Mo bonded to 10 Mo, and to N of the species; its sort is unchecked against measurements", "r²SCAN": -0.04, "RPBE": -0.08, "PBEsol": -0.08}, {"member": "BuNH2", "note": "3d5/2 of surface Mo bonded to 10 Mo, and to N of the species; its sort is unchecked against measurements", "r²SCAN": -0.05, "RPBE": -0.09, "PBEsol": -0.08}, {"member": "tBuNH2", "note": "3d5/2 of surface Mo bonded to 10 Mo, and to N of the species; its sort is unchecked against measurements", "r²SCAN": -0.06, "RPBE": -0.09, "PBEsol": -0.09}, {"member": "aniline", "note": "3d5/2 of surface Mo bonded to 10 Mo, and to 3 C of the species; its sort is unchecked against measurements", "r²SCAN": -0.15, "RPBE": -0.16, "PBEsol": -0.16}], "agreement": {"margin": 0.1, "all methods": {"on_each_member's_sign": {"agree": 1, "disagree": 0, "too_close_to_tell": 4}, "on_each_pair's_order": {"agree": 0, "disagree": 0, "too_close_to_tell": 10}}, "RPBE against r²SCAN": {"on_each_member's_sign": {"agree": 1, "disagree": 0, "too_close_to_tell": 4}, "on_each_pair's_order": {"agree": 0, "disagree": 0, "too_close_to_tell": 10}, "mean_difference": -0.032, "mean_absolute_difference_as_percent_of_the_mean_size": null, "mean_absolute_difference_in_changes_between_members_as_percent_of_their_mean_size": null}, "PBEsol against r²SCAN": {"on_each_member's_sign": {"agree": 1, "disagree": 0, "too_close_to_tell": 4}, "on_each_pair's_order": {"agree": 0, "disagree": 0, "too_close_to_tell": 10}, "mean_difference": -0.028, "mean_absolute_difference_as_percent_of_the_mean_size": null, "mean_absolute_difference_in_changes_between_members_as_percent_of_their_mean_size": null}}}, {"quantity": "C 1s binding energy from the Fermi level, in eV", "methods_and_checks": ["Plane-wave PAW DFT in VASP 6.6.1, as the difference of total energies with and without a core hole, corrected on a surface for the hole's periodic images. Each functional takes the same structure, which r²SCAN+rVV10 in our DFT code relaxed, mostly from a learned potential's proposal. Each element's binding energies are tied to one measured line, so the functionals' agreement on their size shows little, and it's their changes between members that test them. The runs have a frozen core, and on our test molecules r²SCAN's 2p shifts of Al, Si, P and S were on average 6 to 7% larger than all-electron PySCF's, by up to 0.6 eV, and some metals' were off by as large a share or more. A small shift whose initial- and final-state parts nearly cancel can be off by a larger one. A member with unlike atoms of an element gives the sort that its note names. Unless the quantity names an element, that atom can be of another element from one member to the next, as the one that binds comes first. Outside metals each face has its own zero, its vacuum level, so a change of binding energy between faces includes that of their potentials, and spectra wouldn't show it as it stands. Members can differ in their site and coverage, and their own records have the known errors."], "members": [{"member": "MeNH2", "note": "1s of C in MeNH2, bonded to 3 H and N; its sort is unchecked against measurements", "r²SCAN": 285.98, "RPBE": 285.94, "PBEsol": 285.84}, {"member": "BuNH2", "note": "1s of C in BuNH2, bonded to 2 H, N and C; its sort is unchecked against measurements", "r²SCAN": 286.1, "RPBE": 286.04, "PBEsol": 285.99}, {"member": "tBuNH2", "note": "1s of C in tBuNH2, bonded to N and 3 C; its sort is unchecked against measurements", "r²SCAN": 286.69, "RPBE": 286.64, "PBEsol": 286.65}, {"member": "aniline", "note": "1s of C in aniline, bonded to H and 2 C, and to 2 Mo of the surface; its sort is unchecked against measurements", "r²SCAN": 284.6, "RPBE": 284.62, "PBEsol": 284.73}], "agreement": {"margin": 0.1, "all methods": {"on_each_member's_sign": {"agree": 4, "disagree": 0}, "on_each_pair's_order": {"agree": 5, "disagree": 0, "too_close_to_tell": 1}}, "RPBE against r²SCAN": {"on_each_member's_sign": {"agree": 4, "disagree": 0}, "on_each_pair's_order": {"agree": 5, "disagree": 0, "too_close_to_tell": 1}, "mean_difference": -0.0325, "mean_absolute_difference_as_percent_of_the_mean_size": 0.0, "mean_absolute_difference_in_changes_between_members_as_percent_of_their_mean_size": 3.9}, "PBEsol against r²SCAN": {"on_each_member's_sign": {"agree": 4, "disagree": 0}, "on_each_pair's_order": {"agree": 6, "disagree": 0}, "mean_difference": -0.04, "mean_absolute_difference_as_percent_of_the_mean_size": 0.0, "mean_absolute_difference_in_changes_between_members_as_percent_of_their_mean_size": 13.8}}}]}